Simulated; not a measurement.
{"formula": "Ba2TaMoO6", "space_group": "Fm-3m", "property": "relaxed structure and formation energy", "method": {"name": "r²SCAN+U (U = 2.7 eV on Mo)", "program": "dft", "known_error": "On oxides and halides with a U in our tests, it missed measured formation enthalpies by 0.03 eV per atom and volumes by 1% on average. Its competing phases and elements may have used any of our builds. Put on one zero, their energies agreed within 0.13 meV per atom in nine of ten, but about one magnetic run in fifty ended in another state."}, "notes": ["A learned potential took the relaxation's first steps, and DFT finished it. No distortion of lower symmetry was looked for, except any that an order of spins or orbitals brings, so the crystal may be unstable against one.", "The values with spin–orbit coupling rest on a further run, with no atom moved and the spins started along c. All the others leave it out.", "The hull is built from a list of measured and predicted phases of these elements, in the same method. Most of those were relaxed by a learned potential and then loosely by DFT, which in a few left the potential's cell as it was.", "The energies of the metals with a U, and of O₂, F₂ and Cl₂, each have a shift that is fitted to measured formation enthalpies.", "The formation energy is relative to bcc Ba, bcc Ta, Mo's fitted energy and O₂'s fitted energy.", "Our list of phases has no other structure of this formula, so none was compared.", "Its gap is called direct or indirect in the zone of the magnetic cell, which is twice as large as the crystal's primitive cell and folds its bands.", "The gap in r²SCAN+U may be too narrow, but a U on Mo or W can also open a gap in a crystal that is really a metal.", "r²SCAN+U can choose the wrong magnetic order, or give one to a crystal that really has none."], "caution": "Some of these results are doubtful; see the notes after them.", "values": {"formation_energy_eV_per_atom": -3.108, "energy_above_hull_meV_per_atom": 0, "band_gap_eV": 1.88, "gap_is_direct": false, "least_direct_gap_eV": 2.38, "density_g_per_cm3": 7.71, "volume_Å3_per_atom": 13.95, "magnetic_order": "antiferromagnetic", "kind_of_order_is_decided_in_this_method": true, "net_moment_μB_per_formula_unit": 0.0, "formation_energy_with_spin_orbit_eV_per_atom": -3.106, "band_gap_with_spin_orbit_eV": 1.88, "dimensions_of_bonding": 3, "is_polar": false, "nearest_neighbours_Å": {"Ta–O": 1.99, "Mo–O": 2.12, "Ba–O": 2.91}, "neighbours": {"Ba": "12 O at 2.91 Å [BaO₁₂ cuboctahedron]", "Ta": "6 O at 1.99 Å [TaO₆ octahedron]", "Mo": "6 O at 2.12 Å [MoO₆ octahedron]", "O": "1 Ta at 1.99 Å, 1 Mo at 2.12 Å (Ta–O–Mo 180°) and 4 Ba at 2.91 Å"}, "shortest_distances_of_other_pairs_Å": {"Ba–Ta": 3.56, "Ba–Mo": 3.56}, "lowest_mixture_of_other_formulas": [{"formula": "Ba5Ta4O15", "space_group": "P-3m1", "share_of_atoms": 0.6, "formation_energy_eV_per_atom": -3.408, "structure_is_from": "the Materials Project"}, {"formula": "BaMoO3", "space_group": "P4/mmm", "share_of_atoms": 0.375, "formation_energy_eV_per_atom": -2.641, "structure_is_by_analogy": true}, {"formula": "Mo", "share_of_atoms": 0.025}], "energy_above_that_mixture_meV_per_atom": -72}, "structure": {"cell": {"a": 8.233}, "sites": [["Ba", "8c", 0.25, 0.25, 0.25], ["Ta", "4a", 0, 0, 0], ["Mo", "4b", 0.5, 0.5, 0.5], ["O", "24e", 0.242, 0, 0]], "relaxed_in": "r²SCAN+U (U = 2.7 eV on Mo)", "before_relaxation": {"source": "a calculated one from the Alexandria database", "space_group": "Fm-3m", "cell": {"a": 8.346}, "sites": [["Ba", "8c", 0.25, 0.25, 0.25], ["Ta", "4a", 0, 0, 0], ["Mo", "4b", 0.5, 0.5, 0.5], ["O", "24e", 0.2408, 0, 0]]}}, "notes_on_the_results": {"notes": ["Through its 12 O, Ba shares faces with 6 Ba, 4 Ta and 4 Mo, and corners with 12 Ba. Through its 6 O, Ta shares faces with 8 Ba, and corners with 6 Mo. Through its 6 O, Mo shares faces with 8 Ba, and corners with 6 Ta.", "The relaxed crystal is itself among the listed phases, one from Alexandria.", "The lowest calculated mixture of competing phases rests on the fitted energy of Mo, with which that metal's compounds are usually off by 0.1 eV for each of its atoms, and seldom by over 0.3. Alloys and other metal-rich compounds of Mo are left out in r²SCAN+U, and one of them might lower the mixture.", "Occupations of the d shells' natural orbitals, out of 1 for each spin, with U = 2.7 eV on Mo: Mo, majority 0.97 × 3, 0.29 × 2 and minority 0.26 × 2, 0.13 × 2, 0.12."]}, "run_times": {"relaxation_and_ground_state": ["The learned potential PET-MAD, first guess at the structure, which DFT may not use (10 atoms): 14 s on 4 vCPUs (AMD EPYC).", "r²SCAN+U single point, 6 runs (spin-polarised): from 7 s (10 atoms, 4×4×4 k-mesh, light settings) to 14 s (20 atoms, 32 k-points, light settings) on 4 vCPUs (AMD EPYC), summing to 59 s.", "r²SCAN+U single point (20 atoms, 150 k-points, spin-polarised): 5 s on 16 vCPUs (AMD EPYC).", "r²SCAN+U relaxation (10 atoms, 4×4×4 k-mesh, spin-polarised, 5 steps): 14 s on 4 vCPUs (AMD EPYC).", "r²SCAN+U relaxation (20 atoms, 36 k-points, spin-polarised, 5 steps): 11 s on 16 vCPUs (AMD EPYC).", "r²SCAN+U single point (10 atoms, 4×4×4 k-mesh, light settings): 3 s on 4 vCPUs (AMD EPYC).", "r²SCAN+U single point with band energies, 3 runs (20 atoms, 150 k-points, spin-polarised): from 8 s (bands at 33 k-points) to 22 s (bands at 66 k-points) on 16 vCPUs (AMD EPYC), summing to 38 s.", "r²SCAN+U single point with band energies (20 atoms, 36 k-points, bands at 12 k-points, spin-polarised): 20 s on 4 vCPUs (AMD EPYC).", "r²SCAN+U+SOC single point with band energies (20 atoms, 36 k-points, bands at 12 k-points): 66 s on 16 vCPUs (AMD EPYC).", "Together these used 39 vCPU-minutes."]}}